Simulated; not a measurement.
{"formula": "CsRb2InI4", "space_group": "P2/m", "property": "band gap", "method": {"name": "HSE06, without phonons or spin–orbit coupling, but for the values that name the coupling", "program": "dft", "known_error": "In our tests on 31 oxides and halides of Zn, Cd, Ga, In, Ge, Sn or Sb, HSE06's gap was nearly always narrower than the measured one, by 0.55 eV on average."}, "notes": ["HSE06's band edges were sought on its k-mesh, at points where the ground state's bands lie at or near their edges, and where its own levels pointed to a narrower gap. So a place that symmetry doesn't fix is usually taken from those bands, and is only rough.", "The change that spin–orbit coupling makes to the gap is from HSE06 made self-consistent with it.", "Coordinates of k are in the reciprocal axes of the conventional cell."], "structure": {"cell": {"a": 8.964, "b": 5.161, "c": 8.942, "beta": 109.36}, "sites": [["Cs", "1a", 0, 0, 0], ["Rb", "1e", 0.5, 0.5, 0], ["Rb", "1g", 0.5, 0, 0.5], ["In", "1f", 0, 0.5, 0.5], ["I", "2m", 0.2453, 0, 0.7353], ["I", "2n", 0.2548, 0.5, 0.2662]], "relaxed_in": "r²SCAN+rVV10", "starting_structure": "a calculated one from the Alexandria database"}, "values": {"band_gap_eV": 3.71, "gap_type": "indirect", "valence_top_at": "near k = (0, 0.33, 0)", "conduction_bottom_at": "zone-boundary point k = (0, 0, 0.5)", "least_direct_gap_eV": 3.75, "least_direct_gap_at": "zone-boundary point k = (0.5, 0, 0)", "band_gap_with_spin_orbit_eV": 3.6, "least_direct_gap_with_spin_orbit_eV": 3.64}, "ground_state": {"method": "r²SCAN+rVV10", "program": "dft", "energy_above_hull_meV_per_atom": 43, "band_gap_eV": 3.26, "band_gap_with_spin_orbit_eV": 3.17, "magnetic_order": "none"}, "run_times": {"this_property": ["HSE06 single point with band energies, 2 runs (8 atoms): 13 s (12 k-points, bands at 3 k-points) and 26 s (18 k-points, bands at 9 k-points) on 16 vCPUs (Intel Xeon).", "HSE06+SOC single point with band energies (8 atoms, 12 k-points, bands at 3 k-points): 2.3 min on 16 vCPUs (Intel Xeon).", "Together these used 47 vCPU-minutes."]}}